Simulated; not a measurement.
{"material": "amorphous SiO₂/largely crystalline HfO₂ with an oxide layer of 75% Na and 25% In", "family": "dipole layers between amorphous silica and largely crystalline hafnia", "design": {"dopant": "In", "codopant": "Na", "share": 75}, "added_cations_1e14_per_cm2": {"In": 1.81, "Na": 5.44}, "method": "Learned potentials made this structure. NEP89 quenched the two films, and PET-MAD relaxed them, and then, with every mass set to 25 u, melted the middle of the stack at 5000 K, held it at 3200 K for 4.5 ps, cooled it to 1400 K in 9 ps and then to 100 K, and relaxed it. r²SCAN at 500 eV (PAW, Γ point, dipole correction) then relaxed it for up to 12 steps, towards 0.12 eV/Å. Atoms tagged 0 stayed where the potentials put them, and those tagged 2 moved as one body. The undoped stacks' and crystalline oxides' values were calculated beforehand in the DFT code, with the same PAW files. A threshold shift is the vacuum step of a blank, which is the same stack with a layer of HfO₂, less this stack's.", "check_against_measurements": "This method missed its check: for six elements, differences between mean shifts were 0.32 V off, where 0.25 was allowed and predicting no change gives 0.44. That supports a large change's direction, and not its size. The other quantities are unchecked. No measured shift was compared for In. No measured shift was compared for Na.", "limits": "There is no silicon channel, gate metal or fixed charge, and the layer was put at the interface by hand. The potentials have no explicit long-range electrostatics. PET-MAD's energies favour large dipoles more than r²SCAN's do, so it probably exaggerates differences between layers. The slab's free faces can set its gap. The melt's height is fixed by an assumed volume for each oxide, which the added thickness mostly repeats.", "note": "This is one small glass. Its step scatters from glass to glass by 0.6 to 1.2 V, depending on the layer, so only the mean of many is a prediction. A state's shares are as the DFT code divides it among the atoms, and another division would give other shares.", "zero_of_the_shifts": "The blank only adds HfO₂ to HfO₂, which should shift nothing, yet its vacuum step lies 0.26 ± 0.05 V from that of the stack with no layer, for an unknown cause. So the zero of these shifts is unsure by about that much, and those from the blank were mostly more negative than the measured ones.", "threshold_shift_of_all_cells_V": {"mean": -1.382, "standard_error": 0.087, "cells": 126, "mean_from_the_stack_with_no_layer": -1.115}, "r2SCAN": {"vacuum_step_hafnia_less_silica_eV": -0.211, "slab_gap_eV": 3.697, "highest_filled_state_shares": {"O": 0.92, "Si": 0.06, "Hf": 0.0, "Na": 0.02, "In": 0.0}, "lowest_empty_state_shares": {"O": 0.54, "Si": 0.04, "Hf": 0.1, "Na": 0.06, "In": 0.26}, "threshold_shift_V": -0.336, "largest_force_left_eV_per_angstrom": 0.108, "dopants": {"In": {"effective_coordination_number": 5.67, "oxygen_bond_angstrom": 2.17, "share_of_its_oxygens_on_Si": 0.2, "share_of_its_oxygens_on_Hf": 0.9}, "Na": {"effective_coordination_number": 3.71, "oxygen_bond_angstrom": 2.34, "share_of_its_oxygens_on_Si": 0.74, "share_of_its_oxygens_on_Hf": 0.43}}, "Si_O_Si_bridges": 44, "oxygens_on_one_Si": 9, "O_O_bonds": 0}, "structure_from_the_learned_potentials": {"cell_angstrom": [10.5, 10.5, 28.0], "elements": "O O Si Si O O O O O Si O O O Si Si Si O O Si O Si O O Si O Si O Si O O O O O O O Si Si O Si O Si Si Si O O O Si Si O Si O O O O Si O O Si O O O O O O Si O O O O O Si O Hf O O O O Hf Hf Hf O O O O O Hf O Hf O Hf O O O O Hf Hf O O Hf O O O Hf Hf Hf O O O O Hf O O Hf O O Hf Hf O O O O O O O O Hf O Hf O O O O Hf O O O Hf Hf O Hf O O Hf O O O Na Na Na O O In Na Na Na O In O", "tags": "01011100010100111110101100111011011000000010000101000001101110110101001122121222111121212111222212121112122211222112112212211112111212212221121211111111111111", "positions_angstrom": [[4.548, 9.423, 6.217], [9.886, 3.542, 9.261], [1.286, 8.733, 8.826], [0.438, 2.327, 9.773], [4.351, 1.757, 13.441], [3.848, 1.781, 10.853], [8.358, 1.677, 8.387], [8.595, 7.397, 7.68], [8.01, 4.345, 7.492], [4.483, 5.849, 10.185], [7.079, 8.586, 5.727], [10.336, 9.676, 12.17], [4.397, 6.359, 8.604], [4.321, 5.8, 7.107], [5.046, 8.386, 11.976], [3.754, 0.835, 12.136], [9.239, 9.19, 9.799], [6.646, 8.125, 11.676], [7.276, 6.625, 11.3], [0.946, 1.65, 8.369], [9.293, 7.696, 9.151], [2.76, 8.645, 8.138], [6.002, 1.619, 9.623], [3.85, 3.304, 13.968], [8.089, 6.135, 5.501], [7.242, 4.876, 6.148], [7.939, 0.285, 11.585], [4.574, 2.489, 9.594], [4.665, 10.014, 11.901], [6.336, 0.711, 5.245], [4.255, 7.409, 10.977], [2.836, 5.479, 10.605], [6.229, 2.314, 7.284], [4.824, 8.114, 13.588], [1.013, 4.925, 12.626], [0.662, 1.818, 6.758], [0.393, 9.435, 6.151], [3.767, 2.085, 8.219], [6.037, 2.273, 5.687], [2.039, 2.406, 6.182], [8.977, 3.139, 7.956], [6.831, 1.205, 8.285], [1.429, 9.544, 11.91], [0.237, 0.528, 5.852], [6.647, 10.227, 7.664], [4.456, 2.57, 5.546], [3.451, 2.866, 6.801], [9.31, 10.337, 11.043], [1.895, 8.942, 5.709], [2.16, 4.413, 11.622], [9.952, 2.892, 6.673], [6.951, 3.549, 5.175], [3.434, 4.455, 7.084], [9.718, 8.455, 5.558], [8.378, 7.651, 6.093], [4.661, 4.056, 9.765], [1.484, 3.255, 10.606], [3.227, 8.516, 6.564], [2.069, 8.447, 12.876], [7.927, 5.986, 12.573], [2.187, 0.468, 12.342], [3.613, 6.975, 6.237], [3.372, 3.898, 12.554], [6.081, 5.757, 10.634], [6.135, 9.835, 6.166], [8.53, 6.702, 10.163], [0.512, 7.299, 9.002], [6.116, 4.83, 17.05], [0.296, 9.447, 7.764], [5.799, 5.492, 6.541], [6.32, 4.707, 15.408], [1.595, 9.363, 10.283], [1.482, 10.23, 21.295], [5.316, 8.484, 20.816], [9.393, 10.0, 18.488], [0.113, 10.234, 22.768], [1.362, 8.529, 17.156], [9.319, 1.48, 22.395], [1.481, 6.73, 21.294], [9.319, 8.478, 22.398], [2.631, 3.214, 15.037], [4.094, 6.811, 18.826], [3.751, 3.141, 19.022], [6.55, 10.28, 19.178], [5.362, 6.733, 22.774], [7.585, 6.417, 17.346], [8.173, 10.23, 22.824], [4.971, 4.836, 18.741], [2.593, 1.48, 21.011], [10.39, 5.094, 18.566], [1.18, 1.372, 17.11], [3.58, 4.829, 17.207], [0.114, 6.733, 22.769], [8.173, 3.231, 22.822], [4.066, 8.479, 22.399], [6.73, 6.73, 21.3], [3.717, 1.549, 17.08], [0.066, 4.986, 20.811], [2.633, 10.221, 17.259], [7.841, 1.48, 21.012], [9.358, 6.992, 18.187], [1.359, 10.213, 19.17], [8.752, 2.749, 16.11], [1.481, 3.23, 21.294], [5.239, 8.479, 18.546], [8.173, 6.729, 22.825], [5.362, 10.232, 22.773], [7.842, 4.981, 21.011], [8.626, 0.767, 15.737], [5.162, 1.532, 18.682], [7.844, 8.48, 21.012], [5.362, 3.232, 22.774], [4.065, 4.98, 22.4], [2.706, 10.151, 15.202], [0.961, 3.244, 19.031], [4.066, 1.479, 22.401], [7.75, 10.485, 17.382], [3.992, 8.46, 16.712], [0.067, 8.484, 20.812], [5.315, 4.985, 20.817], [2.233, 6.58, 15.157], [0.113, 3.232, 22.767], [2.921, 3.231, 22.822], [6.57, 6.599, 19.071], [1.063, 4.892, 16.992], [0.002, 1.31, 18.729], [6.95, 8.514, 17.185], [6.731, 10.229, 21.301], [4.06, 10.13, 18.722], [6.296, 1.276, 17.054], [8.819, 1.98, 18.033], [2.921, 10.23, 22.823], [3.104, 8.298, 14.591], [0.066, 1.485, 20.81], [2.595, 8.48, 21.008], [7.279, 3.474, 15.045], [9.318, 4.98, 22.396], [6.73, 3.231, 21.3], [5.315, 1.486, 20.816], [2.495, 3.158, 17.414], [1.219, 6.649, 19.151], [2.92, 6.73, 22.822], [0.154, 8.459, 18.714], [2.594, 4.98, 21.01], [4.982, 4.303, 14.547], [6.294, 3.229, 19.226], [7.375, 7.755, 13.902], [4.993, 0.678, 15.347], [1.61, 5.295, 8.704], [10.268, 3.302, 15.026], [10.23, 1.176, 10.599], [2.606, 6.696, 17.308], [9.542, 4.917, 11.642], [6.669, 1.884, 11.976], [0.989, 1.252, 14.687], [7.048, 6.168, 15.346], [1.139, 4.819, 14.761], [8.802, 4.659, 17.406]]}, "structure_after_r2SCAN": {"cell_angstrom": [10.5, 10.5, 28.0], "elements": "O O Si Si O O O O O Si O O O Si Si Si O O Si O Si O O Si O Si O Si O O O O O O O Si Si O Si O Si Si Si O O O Si Si O Si O O O O Si O O Si O O O O O O Si O O O O O Si O Hf O O O O Hf Hf Hf O O O O O Hf O Hf O Hf O O O O Hf Hf O O Hf O O O Hf Hf Hf O O O O Hf O O Hf O O Hf Hf O O O O O O O O Hf O Hf O O O O Hf O O O Hf Hf O Hf O O Hf O O O Na Na Na O O In Na Na Na O In O", "tags": "01011100010100111110101100111011011000000010000101000001101110110101001122121222111121212111222212121112122211222112112212211112111212212221121211111111111111", "positions_angstrom": [[4.548, 9.423, 6.217], [9.871, 3.486, 9.291], [1.286, 8.733, 8.826], [0.404, 2.232, 9.777], [4.566, 1.343, 13.226], [3.768, 1.465, 10.719], [8.358, 1.677, 8.387], [8.595, 7.397, 7.68], [8.01, 4.345, 7.492], [4.534, 5.662, 10.132], [7.079, 8.586, 5.727], [10.42, 9.548, 12.198], [4.397, 6.359, 8.604], [4.321, 5.8, 7.107], [5.199, 8.12, 11.921], [3.874, 0.48, 11.971], [9.246, 9.112, 9.844], [6.782, 7.842, 11.632], [7.344, 6.35, 11.149], [0.946, 1.65, 8.369], [9.319, 7.644, 9.153], [2.76, 8.645, 8.138], [6.008, 1.548, 9.625], [3.953, 2.793, 13.802], [8.089, 6.135, 5.501], [7.242, 4.876, 6.148], [7.987, 0.169, 11.697], [4.56, 2.345, 9.62], [4.786, 9.688, 11.676], [6.336, 0.711, 5.245], [4.35, 7.097, 11.042], [2.852, 5.299, 10.625], [6.229, 2.314, 7.284], [4.943, 7.86, 13.523], [1.013, 4.571, 12.59], [0.662, 1.818, 6.758], [0.393, 9.435, 6.151], [3.767, 2.085, 8.219], [6.037, 2.273, 5.687], [2.039, 2.406, 6.182], [8.977, 3.139, 7.956], [6.831, 1.205, 8.285], [1.488, 9.257, 11.904], [0.237, 0.528, 5.852], [6.647, 10.227, 7.664], [4.456, 2.57, 5.546], [3.451, 2.866, 6.801], [9.344, 10.226, 11.114], [1.895, 8.942, 5.709], [2.205, 4.171, 11.587], [9.952, 2.892, 6.673], [6.951, 3.549, 5.175], [3.434, 4.455, 7.084], [9.718, 8.455, 5.558], [8.378, 7.651, 6.093], [4.647, 3.908, 9.85], [1.535, 3.082, 10.534], [3.227, 8.516, 6.564], [2.036, 7.982, 12.697], [7.863, 5.543, 12.384], [2.362, 0.072, 12.398], [3.613, 6.975, 6.237], [3.372, 3.519, 12.493], [6.194, 5.632, 10.298], [6.135, 9.835, 6.166], [8.667, 6.554, 10.133], [0.512, 7.299, 9.002], [6.32, 3.934, 16.786], [0.296, 9.447, 7.764], [5.799, 5.492, 6.541], [6.526, 3.887, 15.158], [1.627, 9.301, 10.277], [1.671, 9.239, 21.011], [5.506, 7.493, 20.532], [9.596, 9.018, 18.133], [0.302, 9.243, 22.484], [1.542, 7.582, 16.869], [9.508, 0.489, 22.111], [1.67, 5.739, 21.01], [9.508, 7.488, 22.114], [2.772, 2.498, 14.861], [4.31, 5.889, 18.507], [3.943, 2.184, 18.763], [6.761, 9.314, 18.87], [5.551, 5.742, 22.49], [7.805, 5.488, 17.124], [8.362, 9.239, 22.539], [5.167, 3.88, 18.475], [2.782, 0.489, 20.727], [10.573, 4.129, 18.329], [1.341, 0.459, 16.869], [3.766, 3.889, 16.981], [0.303, 5.742, 22.484], [8.362, 2.24, 22.538], [4.255, 7.488, 22.115], [6.919, 5.739, 21.016], [3.89, 0.61, 16.831], [0.255, 3.995, 20.526], [2.798, 9.311, 17.072], [8.03, 0.49, 20.727], [9.564, 6.014, 17.944], [1.534, 9.248, 18.89], [8.828, 1.844, 15.877], [1.67, 2.239, 21.01], [5.427, 7.563, 18.251], [8.362, 5.738, 22.54], [5.551, 9.241, 22.488], [8.031, 3.99, 20.726], [8.828, -0.137, 15.449], [5.357, 0.581, 18.394], [8.033, 7.489, 20.728], [5.551, 2.241, 22.49], [4.254, 3.989, 22.116], [2.719, 9.356, 15.03], [1.132, 2.283, 18.762], [4.255, 0.488, 22.116], [7.935, 9.534, 17.065], [4.154, 7.641, 16.446], [0.256, 7.494, 20.527], [5.504, 3.994, 20.532], [2.428, 5.752, 14.891], [0.302, 2.241, 22.482], [3.11, 2.24, 22.538], [6.769, 5.646, 18.82], [1.243, 3.986, 16.753], [0.15, 0.342, 18.452], [7.144, 7.551, 16.869], [6.92, 9.238, 21.016], [4.249, 9.198, 18.515], [6.462, 0.312, 16.726], [8.959, 0.998, 17.771], [3.11, 9.239, 22.538], [3.128, 7.584, 14.362], [0.255, 0.494, 20.525], [2.784, 7.49, 20.724], [7.345, 2.566, 14.728], [9.507, 3.989, 22.112], [6.919, 2.24, 21.016], [5.504, 0.495, 20.532], [2.668, 2.22, 17.172], [1.423, 5.683, 18.877], [3.109, 5.739, 22.537], [0.35, 7.489, 18.432], [2.783, 3.99, 20.725], [5.139, 3.754, 14.324], [6.493, 2.259, 18.923], [7.24, 7.098, 13.954], [5.056, -0.166, 14.992], [1.628, 5.29, 8.741], [10.34, 2.427, 14.816], [10.222, 1.068, 10.601], [2.816, 5.771, 17.011], [9.634, 4.747, 11.476], [7.015, 1.837, 12.55], [0.901, 0.32, 14.516], [7.387, 5.256, 15.111], [1.182, 4.008, 14.61], [8.984, 3.68, 17.171]]}, "run_times": ["melt and quench of 2 cells with the learned potential PET-MAD, 64 runs (158 atoms): 2,750 to 7,012 s each on 4 vCPUs (AMD EPYC, Intel Xeon).", "r²SCAN relaxation, 126 runs (158 atoms): 117 to 786 s each on 16 vCPUs (AMD EPYC, Intel Xeon).", "HSE06 single point, 4 runs (158 atoms): 365 to 646 s each on 16 vCPUs (AMD EPYC)."]}